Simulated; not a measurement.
{"formula": "TiCrIrGa", "space_group": "F-43m", "property": "altermagnetism and spin splitting", "method": {"name": "r²SCAN", "program": "dft", "known_error": "Its classing of a given order agreed with a second analysis for all 137 antiferromagnets in our tests, so it is as sure as the calculated order and structure."}, "notes": ["The values leave out spin–orbit coupling.", "The remaining notes are on the crystal's structure and ground state.", "r²SCAN puts the magnetic metals Cr, Fe and Co too low in energy beside many of their compounds, so one that has been made can seem unstable, most of all where that element is among its competing phases.", "r²SCAN can give a metal moments that are too large, or that the real one lacks, and can choose the wrong order."], "caution": "The crystal's structure or ground state is in some doubt; see the notes after the results.", "structure": {"cell": {"a": 6.091}, "sites": [["Ti", "4a", 0, 0, 0], ["Cr", "4c", 0.25, 0.25, 0.25], ["Ir", "4d", 0.75, 0.75, 0.75], ["Ga", "4b", 0.5, 0.5, 0.5]], "relaxed_in": "r²SCAN", "starting_structure": "a calculated one from the Open Quantum Materials Database"}, "values": {"is_altermagnet": false, "largest_spin_moment_within_a_sphere_μB": 3.13}, "ground_state": {"method": "r²SCAN", "program": "dft", "energy_above_hull_meV_per_atom": 96, "magnetic_order": "antiferromagnetic", "kind_of_order_is_decided_in_this_method": false}, "notes_on_the_results": {"notes": ["In the calculated order, spins are opposed in 1/4 of the Cr–Cr pairs at 4.31 Å and in half at 6.09 Å. The real crystal's pattern can be another.", "It isn't an altermagnet, since a translation takes one spin's atoms to the other's, which makes the two spins' bands the same at every k-point. None of the orders that were searched is one.", "The remaining notes are on the crystal's structure and ground state.", "The magnetic order is undecided, since the lowest states are too close to rank with confidence.", "In its magnetic order, a distortion strains the crystal by up to 0.3% and shifts atoms by up to 0.06 Å, which is averaged out in the structure that is given.", "Spin–orbit coupling takes the ground state's density of states at the Fermi level from 0.61 to 0.31 per eV per atom. So large a change may come from a sharp peak, and is then unreliable."]}}